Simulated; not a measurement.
{"formula": "RbNa2CrH6", "space_group": "Pnnm", "property": "magnetic ground state among collinear orders", "method": {"name": "r²SCAN", "program": "dft", "known_error": "On insulators without a U in our tests, it told rightly whether a magnet has a net moment or is an antiferromagnet in 124 of 135, missed measured ordered moments by 0.4 μB on average, and gave an order to 9 of 22 that really have none. Its competing phases and elements may have used any of our builds. Put on one zero, their energies agreed within 0.13 meV per atom in nine of ten, but about one magnetic run in fifty ended in another state."}, "notes": ["The moments are spins alone, and a site's is that within a sphere whose radius is about 0.4 of its atom's shortest bond."], "caution": "Some of these results are doubtful; see the notes after them.", "values": {"magnetic_order": "ferromagnetic", "kind_of_order_is_decided_in_this_method": true, "net_moment_μB_per_formula_unit": 3.0, "magnetisation_T": 0.26, "site_moments_μB": {"Cr": 2.1}, "list_of_orders": [{"order": "parallel spins", "energy_meV_per_magnetic_atom": 0}, {"order": "spins opposed in none of the Cr–Cr pairs at 5.51 Å, 1/4 at 5.76 Å and half at 6.04 Å", "energy_meV_per_magnetic_atom": 1.2}, {"order": "spins opposed in none of the Cr–Cr pairs at 5.51 Å, half at 5.76 Å and all at 6.04 Å", "energy_meV_per_magnetic_atom": 2.5}, {"order": "spins opposed in none of the Cr–Cr pairs at 5.51 Å, half at 5.76 Å and none at 6.04 Å", "energy_meV_per_magnetic_atom": 3.1}, {"order": "spins opposed in all of the Cr–Cr pairs at 5.51 Å, half at 5.76 Å and all at 6.04 Å", "energy_meV_per_magnetic_atom": 3.8}]}, "structure": {"cell": {"a": 5.515, "b": 6.037, "c": 8.106}, "sites": [["Rb", "2a", 0, 0, 0], ["Na", "4f", 0, 0.5, 0.2167], ["Cr", "2b", 0, 0, 0.5], ["H", "4g", 0.2222, 0.3768, 0], ["H", "8h", 0.1116, 0.1793, 0.348]], "relaxed_in": "r²SCAN", "starting_structure": "a calculated one from the Alexandria database"}, "ground_state": {"method": "r²SCAN", "program": "dft", "energy_above_hull_meV_per_atom": 33}, "notes_on_the_results": {"notes": ["By their coarse meshes of k-points, the list's energies can be several meV off.", "This is the lowest state found from eight collinear starts. The list's distances and energies, per Cr, are from rougher runs with fewer k-points, on the structure relaxed from parallel spins. With the full k-points, and relaxed only where that promised a gain, the best other state lies 1.2 meV per Cr higher. The best other state turns over less often than the simplest orders do, as with two layers up and two down, or unevenly, as with one spin in four. Against parallel spins, the lowest of the simplest lies at +3.8 meV per Cr with the full k-points. The list leaves out further states, from +3.8 up.", "Without a U, the gap in r²SCAN of a compound with moments on an open d shell can be several times too narrow."]}}